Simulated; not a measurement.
{"formula": "BaMnFeF7", "space_group": "C2/c", "property": "band gap", "method": {"name": "HSE06, without phonons or spin–orbit coupling", "program": "dft", "known_error": "In our tests on 44 magnetic insulators of 3d metals, HSE06 missed the measured gap, mostly an edge of absorption, by 0.7 eV on average, and was usually too wide."}, "notes": ["Excitations within a partly filled d shell can absorb light far below this gap.", "Coordinates of k are in the reciprocal axes of the conventional cell.", "The remaining notes are on the crystal's structure and ground state.", "r²SCAN+U can choose the wrong magnetic order, or give one to a crystal that really has none."], "values": {"band_gap_eV": 2.8, "gap_type": "direct", "valence_top_at": "zone-boundary point k = (0.5, 0.5, 0)", "conduction_bottom_at": "zone-boundary point k = (0.5, 0.5, 0)", "least_direct_gap_eV": 2.8, "sizes_of_the_largest_moments_within_atomic_spheres_μB": {"Mn": 4.26, "Fe": 4.09, "F": 0.1}}, "structure": {"cell": {"a": 13.796, "b": 5.317, "c": 14.74, "beta": 90.86}, "sites": [["Ba", "8f", 0.1905, 0.4537, 0.121], ["Mn", "4a", 0, 0, 0], ["Mn", "4e", 0, 0.9577, 0.25], ["Fe", "8f", 0.1184, 0.5001, 0.3742], ["F", "8f", 0.008, 0.3785, 0.6607], ["F", "8f", 0.0539, 0.0952, 0.1279], ["F", "8f", 0.0803, 0.3288, 0.4837], ["F", "8f", 0.1201, 0.2123, 0.2957], ["F", "8f", 0.1286, 0.1956, 0.9533], ["F", "8f", 0.1682, 0.2887, 0.7767], ["F", "8f", 0.25, 0.0612, 0.5869]], "relaxed_in": "r²SCAN+U (U = 1.7 eV on Mn and 2.5 eV on Fe)", "starting_structure": "a measured one from the Crystallography Open Database"}, "ground_state": {"method": "r²SCAN+U", "program": "dft", "energy_above_hull_meV_per_atom": 0, "band_gap_eV": 1.72, "magnetic_order": "ferrimagnetic"}, "notes_on_the_results": {"notes": ["Both edges belong to the spin of the positive moments.", "The conduction bands are as low at a point near k = (1, 0.37, 0), to within 0.01 eV."]}, "run_times": {"this_property": ["HSE06 single point with band energies (40 atoms, 12 k-points, bands at 4 k-points, spin-polarised): 82 s on 32 vCPUs (AMD EPYC)."]}}